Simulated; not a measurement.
{"formula": "CaCuIn2", "space_group": "Cmcm", "property": "shifts of the vibrations at Γ with pressure", "method": {"name": "harmonic modes at Γ, from force constants by perturbation theory in r²SCAN, in cells with 2% less and more volume, with the shape and atoms relaxed", "program": "The DFT code, with our own scripts for the modes and their slopes", "known_error": "In our only test on a metal, Sb, the slope was nearly twice the measured one, while in 14 insulators without moments, half of 62 measured slopes, all under 10 cm⁻¹ per GPa, were met within 0.4."}, "notes": ["A Grüneisen parameter is −d ln ν/d ln V, and a slope is that times the frequency over the bulk modulus, both at zero pressure and 0 K.", "In our tests, two codes' Grüneisen parameters differed by up to 0.15 for lines above 170 cm⁻¹, and mostly by up to 0.4 for those from 90 to 150, and none under 90 was compared. For a line near 90 cm⁻¹ that pressure softens fast, they were −5.9 and −4.4.", "In our tests on 20 non-magnetic metals in r²SCAN, 1.5 times the k-points along each axis changed the highest line's Grüneisen parameter by 3% or less in 18, and by 10 and 14% in the other two.", "The k-points can move a metal's low modes far: in our tests a denser mesh raised one by half in one metal, and made a large imaginary one real in another."], "caution": "Some of these results are doubtful; see the notes after them.", "values": {"highest_mode_slope_cm-1_per_GPa": 6.5, "highest_mode_gruneisen_parameter": 2.0, "least_gruneisen_parameter_of_modes_from_50_cm-1": 1.2, "modes": [{"frequency_cm-1": 69, "symmetry": "B1u", "allowed_in": "infrared", "gruneisen_parameter": 1.8, "slope_cm-1_per_GPa": 2.2, "kinetic_energy_and_motion": "In 95%"}, {"frequency_cm-1": 82, "symmetry": "B1g", "allowed_in": "Raman", "gruneisen_parameter": 1.2, "slope_cm-1_per_GPa": 1.7, "kinetic_energy_and_motion": "In 68%, Cu 31%"}, {"frequency_cm-1": 83, "symmetry": "Au", "allowed_in": "neither Raman nor infrared", "gruneisen_parameter": 2.0, "slope_cm-1_per_GPa": 3.0, "kinetic_energy_and_motion": "In 100%"}, {"frequency_cm-1": 86, "symmetry": "B3g", "allowed_in": "Raman", "gruneisen_parameter": 1.4, "slope_cm-1_per_GPa": 2.1, "kinetic_energy_and_motion": "In 78%, Cu 17%"}, {"frequency_cm-1": 94, "symmetry": "Ag", "allowed_in": "Raman", "gruneisen_parameter": 2.2, "slope_cm-1_per_GPa": 3.6, "kinetic_energy_and_motion": "In 54%, Ca 23%, Cu 23%"}, {"frequency_cm-1": 96, "symmetry": "B3g", "allowed_in": "Raman", "gruneisen_parameter": 2.4, "slope_cm-1_per_GPa": 4.0, "kinetic_energy_and_motion": "In 86%"}, {"frequency_cm-1": 106, "symmetry": "B2g", "allowed_in": "Raman", "gruneisen_parameter": 1.6, "slope_cm-1_per_GPa": 3.0, "kinetic_energy_and_motion": "In 100%"}, {"frequency_cm-1": 112, "symmetry": "Ag", "allowed_in": "Raman", "gruneisen_parameter": 1.6, "slope_cm-1_per_GPa": 3.2, "kinetic_energy_and_motion": "Cu 59%, In 41%"}, {"frequency_cm-1": 126, "symmetry": "B2u", "allowed_in": "infrared", "gruneisen_parameter": 1.7, "slope_cm-1_per_GPa": 3.8, "kinetic_energy_and_motion": "Cu 65%, In 28%"}, {"frequency_cm-1": 134, "symmetry": "B1u", "allowed_in": "infrared", "gruneisen_parameter": 1.8, "slope_cm-1_per_GPa": 4.2, "kinetic_energy_and_motion": "Cu 49%, Ca 45%"}, {"frequency_cm-1": 140, "symmetry": "B1g", "allowed_in": "Raman", "gruneisen_parameter": 2.0, "slope_cm-1_per_GPa": 4.9, "kinetic_energy_and_motion": "Ca 47%, Cu 43%"}, {"frequency_cm-1": 146, "symmetry": "B3u", "allowed_in": "infrared", "gruneisen_parameter": 2.1, "slope_cm-1_per_GPa": 5.4, "kinetic_energy_and_motion": "Cu 75%, Ca 18%"}, {"frequency_cm-1": 147, "symmetry": "B2u", "allowed_in": "infrared", "gruneisen_parameter": 1.7, "slope_cm-1_per_GPa": 4.4, "kinetic_energy_and_motion": "In 88%"}, {"frequency_cm-1": 149, "symmetry": "Ag", "allowed_in": "Raman", "gruneisen_parameter": 1.7, "slope_cm-1_per_GPa": 4.6, "kinetic_energy_and_motion": "In 83%"}, {"frequency_cm-1": 160, "symmetry": "B3g", "allowed_in": "Raman", "gruneisen_parameter": 1.7, "slope_cm-1_per_GPa": 4.9, "kinetic_energy_and_motion": "Cu 68%, In 27%"}, {"frequency_cm-1": 165, "symmetry": "B1u", "allowed_in": "infrared", "gruneisen_parameter": 1.7, "slope_cm-1_per_GPa": 4.9, "kinetic_energy_and_motion": "Ca 40%, In 30%, Cu 30%"}, {"frequency_cm-1": 165, "symmetry": "B3u", "allowed_in": "infrared", "gruneisen_parameter": 2.1, "slope_cm-1_per_GPa": 6.2, "kinetic_energy_and_motion": "Ca 70%, In 23%"}, {"frequency_cm-1": 173, "symmetry": "B2u", "allowed_in": "infrared", "gruneisen_parameter": 2.07, "slope_cm-1_per_GPa": 6.3, "kinetic_energy_and_motion": "Ca 71%, In 15%"}, {"frequency_cm-1": 174, "symmetry": "B1g", "allowed_in": "Raman", "gruneisen_parameter": 1.95, "slope_cm-1_per_GPa": 6.0, "kinetic_energy_and_motion": "Ca 52%, Cu 27%, In 22%"}, {"frequency_cm-1": 178, "symmetry": "B3g", "allowed_in": "Raman", "gruneisen_parameter": 1.57, "slope_cm-1_per_GPa": 4.9, "kinetic_energy_and_motion": "Ca 86%"}, {"frequency_cm-1": 186, "symmetry": "Ag", "allowed_in": "Raman", "gruneisen_parameter": 2.0, "slope_cm-1_per_GPa": 6.5, "kinetic_energy_and_motion": "Ca 63%, In 22%"}], "bulk_modulus_GPa": 57, "percent_change_of_axes_for_1_percent_of_volume": {"a": 0.22, "b": 0.45, "c": 0.33}}, "structure": {"cell": {"a": 4.432, "b": 10.74, "c": 7.431}, "sites": [["Ca", "4c", 0, 0.067, 0.25], ["Cu", "4c", 0, 0.7846, 0.25], ["In", "8f", 0, 0.3557, 0.0516]], "relaxed_in": "r²SCAN", "starting_structure": "a measured one from the Crystallography Open Database"}, "ground_state": {"method": "r²SCAN", "program": "dft", "energy_above_hull_meV_per_atom": 39, "magnetic_order": "none"}, "notes_on_the_results": {"notes": ["If it's really a metal, free electrons largely hide the infrared lines.", "A separate calculation of its harmonic spectrum, by frozen waves, found no imaginary mode at its own wavevectors."]}, "run_times": {"this_property": ["r²SCAN relaxation in a fixed cell, 8 runs (8 atoms, 540 k-points): from 10 s (1 step) to 19 s (4 steps) on 16 vCPUs (AMD EPYC), summing to 1.9 min.", "r²SCAN DFPT Γ-point phonons with their ground state, 3 runs (8 atoms, 540 k-points): 8.2 to 10 min each on 16 vCPUs (AMD EPYC), summing to 28 min.", "Together these used 8.1 vCPU-hours."]}}